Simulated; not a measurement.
{"formula": "FeCl2", "space_group": "R-3m", "property": "the electronic and static permittivities, Born charges and optical vibrations at Γ", "method": {"name": "the dielectric response, starting from the crystal as relaxed in r²SCAN+D4", "program": "our DFT code", "run_in": "PBEsol+U", "as_run": ["Perturbation theory here doesn't take r²SCAN+D4 with spin, so the crystal was relaxed again in PBEsol+U, with a U of 3.5 eV on Fe. Its cell is then 7.9% larger, and its gap on the k-mesh is 2.73 eV."], "in_general": "Perturbation theory gives the electronic permittivity and Born charges, without dispersion corrections. Where it can't take the ground state's functional, the crystal is relaxed in another. Harmonic vibrations give the ions' part. Against measurements, r²SCAN's electronic permittivity was typically 5% off (HSE06's 2%), at worst 31% high or 66% low, and the top frequency 3%. Across 120 crystals, r²SCAN's static permittivity was typically 4% off below 20, and 21% above. Our DFT code gives the electrons' response and force constants. A repeat uses VASP. Our own scripts take slopes where VASP gives only forces or Berry phases, impose symmetry and sum rules, find the modes, and apply Gonze and Lee's formulas.", "caveats": ["In our tests on other crystals, without a U, PBEsol's electronic permittivity was typically 10% above measurement, and more at narrow gaps."]}, "notes": ["Our DFT code calculated the response to a field and the vibrations at Γ by perturbation theory in PBEsol+U, for the relaxed crystal, in its magnetic order and averaged over that order's domains."], "caution": "Some of these results are doubtful; see the notes after them.", "values": {"electronic_permittivity": "3.42 (relaxed again to a c axis 7% longer than its ground state's)", "static_permittivity": "6.0 (relaxed again to a c axis 7% longer than its ground state's)", "refractive_index": "1.85 (relaxed again to a c axis 7% longer than its ground state's)", "birefringence": "0.292 (relaxed again to a c axis 7% longer than its ground state's)", "lowest_optical_vibration_at_Γ_in_cm⁻¹": "146 (relaxed again to a c axis 7% longer than its ground state's)", "highest_vibration_at_Γ_without_the_longitudinal_shift_in_cm⁻¹": "263 (relaxed again to a c axis 7% longer than its ground state's)", "highest_vibration_at_Γ_with_the_longitudinal_shift_in_cm⁻¹": 283}, "structure": {"cell": {"a": 3.554, "c": 17.604}, "sites": [["Fe", "3a", 0, 0, 0], ["Cl", "6c", 0, 0, 0.2554]], "relaxed_in": "r²SCAN+D4", "starting_structure": "a calculated one from the Materials Project"}, "notes_on_the_results": {"notes": ["Perturbation theory here doesn't take r²SCAN+D4 with spin, so the crystal was relaxed again in PBEsol+U, with a U of 3.5 eV on Fe. Its cell is then 7.9% larger, and its gap on the k-mesh is 2.73 eV. In our tests on other crystals, without a U, PBEsol's electronic permittivity was typically 10% above measurement, and more at narrow gaps.", "Electronic permittivity ε∞, with the ions held: 3.77 in the plane of a and b and 2.72 along c, with a mean of 3.42. Well below the gap and above the vibrations, the mean gives a refractive index of 1.850, and the birefringence is 0.292, with the lower index for a field along c.", "Born charges in e, as means over directions: Fe +2.04 (principal values +1.15, +2.48 and +2.48), Cl −1.02 (principal values −1.24, −1.24 and −0.57).", "Static permittivity, with the ions free and the cell held: 7.48 in the plane of a and b and 3.16 along c, with a mean of 6.04. Of the 2.62 that the ions add to the mean, 2.47 comes from the vibration at 194 cm⁻¹ (kinetic energy 56% Fe and 44% Cl). The polar vibrations' mean frequency, weighted by what each adds and taken over inverse squares, is 196 cm⁻¹.", "Optical vibrations at Γ, without the longitudinal shift, in cm⁻¹: 146 (×2), 194* (×2), 233, 263*. Those marked * are infrared-active. The lowest one's kinetic energy is 100% Cl, and the highest one's 56% Fe and 44% Cl. With the field that a long polar wave brings, the highest frequency in any direction is 283 cm⁻¹.", "In PBEsol+U the crystal relaxed again to a c axis 7% longer than its ground state's. So a difference from a value for the ground state's structure may be partly the structure's."], "on_the_method": {"caveats": ["In PBEsol+U the crystal relaxed again to a c axis 7% longer than its ground state's. So a difference from a value for the ground state's structure may be partly the structure's."]}}, "run_times": {"this_calculation": ["Our DFT code, PBEsol+U single point, 4 runs (12 atoms, spin-polarised): from 4 s (3×3×3 k-mesh, light settings) to 8 s (40 k-points) on 4 vCPUs (AMD EPYC), summing to 24 s.", "Our DFT code, PBEsol+U search for the lowest filling of the orbitals, 2 runs (12 atoms, 8 k-points, spin-polarised, light settings): 3 to 13 s each on 4 vCPUs (AMD EPYC).", "Our DFT code, PBEsol+U relaxation, 3 runs (12 atoms, spin-polarised): from 25 s (36 k-points, 2 steps) to 2.5 min (40 k-points, 17 steps) on 16 vCPUs (Intel Xeon), summing to 3.4 min.", "Our DFT code, PBEsol+U single point with band energies, 2 runs (12 atoms, 144 k-points, spin-polarised): 8 s (bands at 5 k-points) and 26 s (bands at 85 k-points) on 16 vCPUs.", "Our DFT code, PBEsol+U DFPT Γ-point phonons, permittivity and Born charges with their ground state (12 atoms, 60 k-points, 96-point k-mesh for the field's response in a reduced basis, spin-polarised): 12 min on 16 vCPUs (AMD EPYC).", "Together these used 4.4 vCPU-hours."]}}